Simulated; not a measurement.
{"formula": "Ag2Zn2TeO6", "space_group": "C2/m", "property": "refractive index and optical absorption", "method": {"name": "r²SCAN by independent particles, moved to HSE06's gap, without excitons, local fields, phonons or spin–orbit coupling", "program": "dft", "known_error": "In our tests on 54 crystals with direct gaps over 1.2 eV, it missed the refractive index measured below the gap by 3% on average, while Abbe numbers were about a quarter too high, and absorption near the edge was often only half the measured."}, "notes": ["If p, d or f levels of Te form a band edge, spin–orbit coupling mixes them, which can brighten a weak or forbidden transition, though not one that parity forbids, and can shrink the spread between polarisations.", "The onsets share the error of HSE06's gap. In our tests on 80 compounds of Cu or Ag, HSE06 missed the measured gap by 0.35 eV on average, and was usually too narrow.", "The remaining notes are on the crystal's structure and ground state.", "r²SCAN puts Cu's and Ag's filled d levels too high, so such a compound's gap is typically 0.8 to 1.5 eV too narrow, and can close."], "values": {"refractive_index_at_long_wavelengths": 1.98, "electronic_permittivity": 3.91, "refractive_index_at_589_nm": 2.03, "refractive_index_at_589_nm_by_polarisation": {"along c": 2.02, "perpendicular to the bc plane": 2.04, "along b": 2.04}, "birefringence_at_long_wavelengths": 0.022, "birefringence_at_589_nm": 0.025, "abbe_number": null, "onset_of_direct_absorption_at_1_per_μm_eV": 3.43, "onset_above_band_gap_eV": 1.29, "onset_of_direct_absorption_at_10_per_μm_eV": 4.72, "direct_absorption_at_589_nm_per_μm": 0, "efficiency_of_an_ideal_solar_cell_0.5_μm_thick_by_direct_absorption_percent": 1.9}, "structure": {"cell": {"a": 5.334, "b": 9.18, "c": 6.292, "beta": 96.48}, "sites": [["Ag", "4g", 0, 0.1637, 0], ["Zn", "4h", 0, 0.3376, 0.5], ["Te", "2c", 0, 0, 0.5], ["O", "4i", 0.3253, 0, 0.661], ["O", "8j", 0.1267, 0.1571, 0.3302]], "relaxed_in": "r²SCAN", "starting_structure": "a calculated one from the Alexandria database"}, "ground_state": {"method": "r²SCAN", "program": "dft", "energy_above_hull_meV_per_atom": 30, "magnetic_order": "none"}, "notes_on_the_results": {"notes": ["Every transition is moved up by 1.05 eV, which makes the least direct gap 2.27 eV, as in HSE06. The band gap in HSE06 is 2.13 eV, and without phonons nothing is absorbed between the two.", "The transition across r²SCAN's least direct gap, at Γ, is forbidden or nearly so: its Kane energy 2|p|²/m is under 0.01 eV. The first transition at that point whose mean Kane energy is 1 eV or more lies 2.19 eV higher.", "Direct absorption that is under 1 per μm, but can still matter in a thick piece, begins at the least direct gap of 2.27 eV.", "Some polarisation reaches 1 per μm at 3.30 eV, and at 3.71 eV all of them do, a spread of 0.41 eV. The first polarisation lies at 20° from a and the last along b, 90° apart.", "Up to 9 eV, the mean ε₂, smoothed, has a peak of 4.5 at 6.7 eV.", "The mean index rises by 0.0419 from 656 to 486 nm, for an Abbe number of 24.6, which doesn't count, since the crystal absorbs at or near those wavelengths.", "Sunlight (AM1.5G) offers 11.8 mA/cm² above the band gap of 2.13 eV, of which a film 500 nm thick on a mirror, with no reflection at its front, absorbs 1.2 by direct transitions. With only the radiative loss of a perfect absorber with that gap, a film's efficiency would be 1.9%."]}, "run_times": {"this_property": ["HSE06 single point with band energies (11 atoms, 100 k-points, bands at 2 k-points): 28 s on 16 vCPUs (AMD EPYC).", "r²SCAN single point with independent-particle optics, 2 runs (11 atoms, 108 k-points): 15 s (1 k-point for the optics, 15 empty bands) and 3.4 min (34 empty bands) on 4 vCPUs (AMD EPYC).", "Together these used 22 vCPU-minutes."]}}